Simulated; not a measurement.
{"formula": "Pd3Au2Zn", "space_group": "Cmmm", "property": "Mössbauer parameters", "of": {"nucleus": "197Au"}, "method": {"name": "r²SCAN", "program": "dft", "known_error": "Those of linear gold(I) were 11 to 38% too small, and those of square-planar gold(III) up to 1.9 mm/s off, most of all where the measured one is near zero."}, "notes": ["Spin–orbit coupling is left out, which can move the gradients at and beside Au. In our tests it moved some heavy elements' by next to nothing, and Bi's in Bi₂Se₃ by over half.", "Where the asymmetry is near 1, the signs and Vzz's axis say little."], "values": {"sites": {"Au": {"isomer_shift_mm_per_s": null, "quadrupole_splitting_mm_per_s": -0.27, "Vzz_1e21_V_per_m2": -2.3, "asymmetry": 0.85, "Vzz_axis": "along a"}}}, "structure": {"cell": {"a": 4.504, "b": 13.368, "c": 3.1}, "sites": [["Pd", "2a", 0, 0, 0], ["Pd", "4i", 0, 0.3483, 0], ["Au", "4j", 0, 0.1723, 0.5], ["Zn", "2c", 0.5, 0, 0.5]], "relaxed_in": "r²SCAN", "starting_structure": "a calculated one from the Alexandria database"}, "ground_state": {"method": "r²SCAN", "program": "dft", "energy_above_hull_meV_per_atom": 10, "magnetic_order": "none"}, "notes_on_the_results": {"notes": ["The parameters are for atoms at rest. Velocities are for the γ ray of 77.3 keV. The splitting has the sign of eQVzz, for the ground level's tabulated quadrupole moment Q of +547 mb (Stone, IAEA, INDC(NDS)-0833, 2021).", "At Au the isomer shift comes out as +0.86 mm/s.", "By Löwdin's projections in the DFT code, Au's d orbitals hold 9.76 electrons, and dxy + dx²−y² − (dxz + dyz)/2 − dz² is +0.01, with z along the axis of Vzz. These counts move charge from anions to cations, so they compare only between sites with like neighbours, and to about 0.03 electron. A positive imbalance makes Vzz more positive, but uneven p orbitals, which aren't counted, often outweigh it.", "The isomer shift is against a source in Pt, from the density at the nucleus by a straight line that is fitted to the measured shifts of 12 sites. It misses those by nearly a fifth of their range, so the shift isn't given as a value."]}, "run_times": {"this_property": ["r²SCAN single point with electric field gradients (6 atoms, 4,104 k-points): 56 s on 4 vCPUs (Intel Xeon).", "r²SCAN single point with electric field gradients on a coarser k-mesh as a check (6 atoms, 1,950 k-points): 45 s on 4 vCPUs (Intel Xeon).", "r²SCAN single point (6 atoms, 936 k-points): 32 s on 4 vCPUs (AMD EPYC).", "Together these used 8.9 vCPU-minutes."]}}